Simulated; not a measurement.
{"formula": "LaGaO3", "space_group": "R-3c", "property": "surface energy and band edges", "of": {"face": "(1 0 -1 1)", "termination": "half a plane of LaO, with O at 0.28 Å beneath it as cut"}, "method": {"name": "r²SCAN on a slab, with HSE06 for the band edges that are marked so", "program": "dft", "known_error": "In our tests on ten faces, ionisation energies were on average 0.4 eV off in HSE06 and 0.8 in r²SCAN, and up to 1.1 and 1.7 too low (MgO), and seven faces' affinities 0.3 and 0.4 eV off on average, and up to 0.9 and 1.2; the surface energy is untested."}, "notes": ["The band edges are the crystal's own, and leave out the face's states in the gap.", "The cut leaves half of one plane on each side, and a face that ends in a whole plane can have very different values.", "The cut breaks 19.1 La–O (2.43 to 2.76 Å) and 11.5 Ga–O (1.98 Å) bonds per nm², for the two new faces together.", "The slab is bare and stoichiometric. A learned potential (PET-OMat) chose its cut and starting positions, from which r²SCAN relaxed it, with its middle held. A reconstruction may have been missed.", "The remaining notes are on the crystal's structure and ground state.", "The gap in r²SCAN is typically 20 to 30% too narrow, by our tests."], "values": {"surface_energy_J_per_m2": 1.49, "ionisation_energy_eV": 5.66, "electron_affinity_eV": 1.22, "ionisation_energy_hse06_eV": 6.33, "electron_affinity_hse06_eV": 0.86, "gap_at_face_eV": 3.85, "empty_surface_states_below_conduction_bottom_eV": 0.59, "tensile_surface_stress_averaged_over_directions_N_per_m": 0.5, "outer_atoms_move_out_from_slab_middle_A": {"La": -0.01, "O": -0.27}}, "structure": {"cell": {"a": 5.531, "c": 13.351}, "sites": [["La", "6a", 0, 0, 0.25], ["Ga", "6b", 0, 0, 0], ["O", "18e", 0.4389, 0, 0.25]], "relaxed_in": "r²SCAN", "starting_structure": "a calculated one from the Materials Project", "slab": {"atoms": 100, "thickness_A": 22.5, "surface_cell": {"a": 5.53, "b": 9.46, "gamma": 90.0}}}, "ground_state": {"method": "r²SCAN", "program": "dft", "energy_above_hull_meV_per_atom": 0, "magnetic_order": "none"}, "run_times": {"this_property": ["The learned potential PET-OMat, first guess at the structure, which DFT may not use (10 atoms): 10 s on 4 vCPUs (Intel Xeon).", "The learned potential PET-OMat, screening and relaxations of candidate slabs, 3 runs (at most 128 atoms): from 54 s (1 face) to 10 min (13 faces) on 16 vCPUs (AMD EPYC), summing to 13 min.", "r²SCAN relaxation in a fixed cell, 6 runs (cell with vacuum): from 51 s (40 atoms, 9 k-points, 8 steps) to 15 min (100 atoms, 6 k-points, 7 steps) on 16 vCPUs, summing to 26 min.", "r²SCAN single point, 7 runs (cell with vacuum): from 11 s (40 atoms, 12 k-points) to 98 s (100 atoms, 12 k-points) on 16 vCPUs (AMD EPYC), summing to 4.1 min.", "r²SCAN single point, 5 runs: from 4 s (10 atoms, 108 k-points) to 19 s (40 atoms, 6 k-points, cell with vacuum) on 4 vCPUs (AMD EPYC), summing to 52 s.", "r²SCAN single point with band energies, 3 runs (12 k-points, cell with vacuum): from 85 s (60 atoms, bands at 22 k-points) to 6.4 min (100 atoms, bands at 18 k-points) on 16 vCPUs (AMD EPYC), summing to 11 min.", "r²SCAN single point with band energies, 2 runs (10 atoms, bands at 1 k-point): 2 s (50 k-points) and 2 s (4×4×4 k-mesh) on 4 vCPUs (AMD EPYC).", "HSE06 single point with band energies (10 atoms, 50 k-points, bands at 1 k-point): 12 s on 16 vCPUs (AMD EPYC).", "HSE06 single point, 3 runs (6 k-points, cell with vacuum): from 5.5 min (40 atoms) to 3.5 h (60 atoms) on 16 vCPUs, summing to 3.7 h.", "Together these used 73 vCPU-hours.", "These runs were for 3 cuts of its faces together."]}}